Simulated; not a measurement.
{"formula": "KTlOsF6", "space_group": "C2", "property": "band gap", "method": {"name": "HSE06, without phonons or spin–orbit coupling", "program": "dft", "known_error": "In our one test on a magnet of a 4d or 5d metal HSE06's gap was about 2 eV wider than the measured one, and in 44 magnetic insulators of 3d metals it missed by 0.7 eV on average."}, "notes": ["The least direct gap is taken within one spin.", "HSE06's band edges were sought on its k-mesh, at points where the ground state's bands lie at or near their edges, and where its own levels pointed to a narrower gap. So a place that symmetry doesn't fix is usually taken from those bands, and is only rough.", "Spin–orbit coupling, which is left out, may change this gap.", "Coordinates of k are in the reciprocal axes of the conventional cell.", "The remaining notes are on the crystal's structure and ground state.", "The magnetic orders were compared without spin–orbit coupling, which is strong on Os, and can change which is lowest.", "r²SCAN can choose the wrong magnetic order, or give one to a crystal that really has none."], "caution": "The crystal's structure or ground state is in some doubt; see the notes after the results.", "values": {"band_gap_eV": 2.25, "gap_type": "indirect", "valence_top_at": "zone-boundary point k = (0, 1, 0)", "conduction_bottom_at": "near k = (0.46, 0.05, −0.43)", "least_direct_gap_eV": 2.32, "least_direct_gap_at": "near k = (0.44, 0, −0.48)", "band_gap_with_spin_orbit_eV": null}, "structure": {"cell": {"a": 6.391, "b": 10.738, "c": 5.186, "beta": 91.96}, "sites": [["K", "2a", 0, 0, 0], ["Tl", "2b", 0, 0.3402, 0.5], ["Os", "2a", 0, 0.6626, 0], ["F", "4c", 0.138, 0.5297, 0.2088], ["F", "4c", 0.1378, 0.795, 0.2083], ["F", "4c", 0.2353, 0.6614, 0.7818]], "relaxed_in": "r²SCAN", "starting_structure": "a calculated one from the Alexandria database"}, "ground_state": {"method": "r²SCAN", "program": "dft", "energy_above_hull_meV_per_atom": 63, "band_gap_eV": 0.7, "band_gap_with_spin_orbit_eV": 0.66, "magnetic_order": "ferromagnetic", "kind_of_order_is_decided_in_this_method": false}, "notes_on_the_results": {"notes": ["Both edges belong to the minority spin.", "HSE06 with spin–orbit coupling isn't set up here for magnets. The change that the coupling makes in r²SCAN would leave a gap of 2.21 eV, but what it does to this partly filled shell there needn't hold in HSE06.", "The remaining notes are on the crystal's structure and ground state.", "The crystal's relaxation began in space group P312 with 9 atoms in the primitive cell, and didn't keep that symmetry.", "The magnetic order is undecided, since the lowest states are too close to rank with confidence."]}, "run_times": {"this_property": ["HSE06 single point with band energies (9 atoms, 48 k-points, bands at 5 k-points, spin-polarised): 44 s on 16 vCPUs (Intel Xeon)."]}}